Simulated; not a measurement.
{"formula": "ZnTe", "space_group": "F-43m", "property": "a dopant's or impurity's charge states, levels and formation energy", "of": {"defect": "interstitial C"}, "series": ["Guests between the atoms in ZnTe (F-43m)", "C between the atoms in different crystals"], "results": {"r²SCAN+rVV10": {"method": {"name": "r²SCAN+rVV10 supercell at one k-point, searched from several starting structures in PBEsol, corrected for its size, and set against HSE06's band edges, with the energies of the states that are stable or nearly so from a larger supercell of 128 atoms", "program": "VASP 6.6.1 for the supercells and the alignment of the band edges, and our DFT code for the host's permittivities, gap in HSE06 and competing phases, with our own scripts for the search, the relaxations and the size correction", "known_error": "As it's run here, against 10 measured levels of interstitials (all in Si or Ge), this method was 0.08 eV off on average, or 7% of the gap (18% at worst), where guessing mid-gap is 27% off. Any that it didn't find in the gap (2) count as at its edge. That passed our mark. The tests of the method as it's run here weren't blind: the calculation, and our rules for which values count, were refined after results on those cases had been seen, though nothing was fitted to them. Formation energies were checked only for 8 interstitial 3d metals in Si, and were 0.43 eV (16%) from measured ones on average, and mostly too low.", "formation_energies": "They are VASP's, all raised by 0.01 eV, which is our DFT code's difference from it on single points at a charge of 0, each with its own elements. That is because VASP's PAW files here are lighter."}, "values": {"host_band_gap_in_HSE06_eV": 2.32, "stable_charges": [1, 0, -1, -2], "transition_levels": [{"charges": "+1/0", "above_valence_band_eV": 0.61, "below_conduction_band_eV": 1.72}, {"charges": "0/-1", "above_valence_band_eV": 1.22, "below_conduction_band_eV": 1.1}, {"charges": "-1/-2", "above_valence_band_eV": 1.86, "below_conduction_band_eV": 0.46}], "formation_energy_with_fermi_level_at_valence_band_top_eV": {"+3": 5.5, "+2": 4.74, "+1": 4.73, "0": 5.33, "-1": 6.56, "-2": 8.41}, "formation_energy_with_fermi_level_in_mid_gap_eV": 5.33, "growth_for_these_energies": {"favours_the_defect": "most", "chemical_potentials_from_elements_at_0_K_eV": {"C": 0.0}, "in_equilibrium_with": ["elemental C"]}, "unpaired_electrons": {"+1": 1, "0": null, "-1": 1, "-2": 0}}, "bader_charges": {"method": "Bader's partition of r²SCAN+rVV10's density in our DFT code, on VASP's structures and spins, in units of e. They are usually much smaller than formal charges.", "by_the_cell's_charge": {"+1": {"guest": -0.99, "nearest_neighbours": [{"element": "Zn", "count": 1, "mean_charge": 0.67, "in_the_perfect_crystal": 0.6}, {"element": "Te", "count": 2, "mean_charge": 0.02, "in_the_perfect_crystal": -0.6}]}, "0": {"guest": -0.99, "nearest_neighbours": [{"element": "Zn", "count": 2, "mean_charge": 0.72, "in_the_perfect_crystal": 0.6}, {"element": "Te", "count": 1, "mean_charge": 0.08, "in_the_perfect_crystal": -0.6}]}, "−1": {"guest": -1.07, "nearest_neighbours": [{"element": "Zn", "count": 2, "mean_charge": 0.68, "in_the_perfect_crystal": 0.6}, {"element": "Te", "count": 1, "mean_charge": -0.05, "in_the_perfect_crystal": -0.6}]}, "−2": {"guest": -1.27, "nearest_neighbours": [{"element": "Zn", "count": 3, "mean_charge": 0.68, "in_the_perfect_crystal": 0.6}, {"element": "Te", "count": 1, "mean_charge": -0.22, "in_the_perfect_crystal": -0.6}]}}}, "second_code": {"method": "Our DFT code repeated the stable states in r²SCAN+rVV10 as single points on VASP's structures and spins, with its own PAW files and its own energies of the elements. It then searched each for a lower electronic state, with the spin free and the atoms held. The structures, the band edges, any change in a larger supercell and any hydrogen-like estimate are taken from the first calculation, so those aren't checked.", "levels_above_valence_band": {"(+1/0)": {"VASP_eV": 0.61, "dft_eV": 0.62, "difference_as_percent_of_the_gap": 0.3}, "(0/−1)": {"VASP_eV": 1.22, "dft_eV": 1.21, "difference_as_percent_of_the_gap": -0.6}, "(−1/−2)": {"VASP_eV": 1.86, "dft_eV": 1.83, "difference_as_percent_of_the_gap": -1.3}}, "formation_energy_from_the_elements_in_mid_gap": {"VASP_eV": 5.32, "dft_eV": 5.33, "difference_as_percent": 0.3}, "search_by_charge": {"+1": "It found no state more than 0.05 eV lower.", "0": "It found no state more than 0.05 eV lower.", "−1": "It found no state more than 0.05 eV lower.", "−2": "It found no state more than 0.05 eV lower."}}, "g0w0": {"method": "Our DFT code ran G₀W₀ from r²SCAN, without spin–orbit coupling, on the host's own cell, with a k-mesh of 4×4×4, and on the defect's closed shells, with the supercell's 54 sites and one k-point. A closed shell's quasiparticle gives the level with the atoms held, and our own code corrects that for the cell's size, taking its charge as a point. VASP's energy of the relaxation that follows is added where an electron leaves, and subtracted where one arrives. A level that takes several electrons at once is the mean of its steps. These levels weren't converged in the cell's size or checked against measurements, and a d or f level can depend strongly on the functional from which G₀W₀ starts.", "host's_gap_eV": 2.53, "levels": {"(−1/−2)": {"r²SCAN+rVV10's_level_as_percent_of_HSE06's_gap": 80, "G₀W₀'s_level_above_its_valence_band_eV": 2.02, "as_percent_of_its_gap": 80, "steps": [{"from_charge": -2, "to_charge": -1, "G₀W₀'s_level_with_the_atoms_held_eV": 1.59, "r²SCAN+rVV10's_relaxation_energy_eV": 0.31, "change_in_a_larger_supercell_eV": 0.12}]}}}}, "HSE06": {"method": {"name": "HSE06 supercell at one k-point, with the atoms relaxed from where r²SCAN+rVV10 left them after a search in PBEsol, and also from where the other hybrid did, and corrected for its size, with r²SCAN+rVV10's changes of energy in a larger supercell of 128 atoms", "program": "Our DFT code, after the semilocal runs in VASP 6.6.1, with our own scripts for the search, the relaxations and the size correction", "known_error": "As it's run here, against 9 measured levels of interstitials (all in Si or Ge), this method was 0.13 eV off on average, or 12% of the gap (28% at worst), where guessing mid-gap is 26% off. Any that it didn't find in the gap (2) count as at its edge. That missed our pass mark, since it lacked over a fifth of the levels. It gave no value for 1 more. The tests of the method as it's run here weren't blind: the calculation, and our rules for which values count, were refined after results on those cases had been seen, though nothing was fitted to them."}, "values": {"host_band_gap_eV": 2.32, "stable_charges": [1, 0, -1, -2], "transition_levels": [{"charges": "+1/0", "above_valence_band_eV": 0.76, "below_conduction_band_eV": 1.56}, {"charges": "0/-1", "above_valence_band_eV": 1.21, "below_conduction_band_eV": 1.12}, {"charges": "-1/-2", "above_valence_band_eV": 1.77, "below_conduction_band_eV": 0.56}], "capture_of_a_carrier": {"charge_before": -1, "captures": "hole", "zero_phonon_line_eV": 1.21, "relaxation_energy_eV": 0.41, "mean_phonon_energy_meV": 34, "huang_rhys_factor": null, "classical_barrier_to_nonradiative_capture_eV": 0.39, "emission_peak_if_radiative_eV": 0.8, "emission_width_at_300_K_eV": 0.37}}}, "DD-RSH-CAM": {"method": {"name": "DD-RSH-CAM supercell at one k-point, with the atoms relaxed from where r²SCAN+rVV10 left them after a search in PBEsol, and also from where the other hybrid did, and corrected for its size, with r²SCAN+rVV10's changes of energy in a larger supercell of 128 atoms", "program": "Our DFT code, after the semilocal runs in VASP 6.6.1, with our own scripts for the search, the relaxations and the size correction", "known_error": "As it's run here, against 9 measured levels of interstitials (all in Si or Ge), this method was 0.23 eV off on average, or 20% of the gap (54% at worst), and mostly too high, where guessing mid-gap is 26% off. Any that it didn't find in the gap (2) count as at its edge. That missed our pass mark, since it lacked over a fifth of the levels. It gave no value for 1 more. The tests of the method as it's run here weren't blind: the calculation, and our rules for which values count, were refined after results on those cases had been seen, though nothing was fitted to them."}, "values": {"host_band_gap_eV": 2.81, "stable_charges": [2, 1, 0, -1, -2], "transition_levels": [{"charges": "+2/+1", "above_valence_band_eV": 0.03, "below_conduction_band_eV": 2.77}, {"charges": "+1/0", "above_valence_band_eV": 0.95, "below_conduction_band_eV": 1.85}, {"charges": "0/-1", "above_valence_band_eV": 1.51, "below_conduction_band_eV": 1.3}, {"charges": "-1/-2", "above_valence_band_eV": 1.86, "below_conduction_band_eV": 0.95}]}}}, "formation_energy_from_the_elements_in_mid_gap": {"about": "The guest comes from its element at 0 K, and any atom that it replaces returns to its own, so no compound limits their chemical potentials. The Fermi level is in the middle of HSE06's gap, and each method has its own lowest charge there. The elements have r²SCAN's structures and magnetic orders in each method, but for weak moments and moves worth under 0.05 eV, and any change that r²SCAN found in a larger supercell is added in each. Unless it's noted otherwise, the r²SCAN and rev-vdW-DF2 values are VASP's, shifted by our DFT code's difference from it on single points in r²SCAN. The HSE06 value comes from the same code and supercells as its levels, with no dispersion forces. The rev-vdW-DF2 value comes from single points in VASP on r²SCAN's structures and spins, at each charge within 0.5 eV of the lowest in r²SCAN. HSE06's and rev-vdW-DF2's formation energies haven't been checked against measurements. The charge in mid-gap is 0 in r²SCAN+rVV10, 0 in HSE06, −1 in rev-vdW-DF2.", "r²SCAN+rVV10": {"program": "VASP, shifted towards our DFT code", "charge": 0, "energy_eV": 5.33}, "HSE06": {"program": "our DFT code", "charge": 0, "energy_eV": 5.74, "by_charge_with_fermi_level_at_valence_band_top_eV": {"+1": 4.98, "0": 5.74, "−1": 6.94, "−2": 8.71}}, "rev-vdW-DF2": {"program": "VASP, shifted towards our DFT code", "charge": -1, "energy_eV": 5.34}, "agreement": {"on_the_sign": "they agree", "spread_eV": 0.41, "spread_as_percent_of_the_mean_size": 7}}, "explaining_quantities": {"about": "These are for the first supercell, and the charges that came out stable, except those whose energy is only an estimate. Each functional relaxes from the last one's structure, and stops once it's predicted to gain under 8 meV more (16 in r²SCAN, after its first step), so distances may be a few hundredths of an Å off its own minimum, or still the last one's. One k-point can split bonds that should be equal, by as much as 6% for a soft centre in a narrow gap, and so a splitting of that size doesn't show a real distortion. A guest's move off its site may be false too. Orbitals are Kohn–Sham ones at the supercell's one k-point, which misses the band edges, and count from that functional's own valence-band top with no correction for the cell's charge, so they aren't transition levels. The nearest atoms needn't all be bonded.", "host_band_edges_on_r²SCAN+rVV10's_structure_with_the_mean_potentials_aligned": {"r²SCAN+rVV10": {"valence_band_top_eV": 0.0, "conduction_band_bottom_eV": 1.84}, "HSE06": {"valence_band_top_eV": -0.28, "conduction_band_bottom_eV": 2.05}}, "host_static_permittivity_in_r²SCAN_principal_values": [10.3, 10.3, 10.3], "r²SCAN+rVV10": {"moments_and_shares": "within VASP's atomic spheres", "by_charge": {"+1": {"no_atom_moved_in_this_functional": true, "nearest_atoms_Å": {"Zn": [1.91], "Te": [2.1, 2.1, 3.65]}, "largest_move_of_a_host_atom_Å": 0.96, "the_cell's_moment_μB": 1, "moment_on_the_guest_μB": 0.42, "highest_filled_orbital": {"eV": -0.08, "percent_on_the_guest": 34}, "lowest_empty_orbital": {"eV": 1.56, "percent_on_the_guest": 14}}, "0": {"is_settled": false, "nearest_atoms_Å": {"Zn": [1.95, 2.01], "Te": [2.04, 3.53]}, "largest_move_of_a_host_atom_Å": 0.89, "the_cell's_moment_μB": 2, "moment_on_the_guest_μB": 0.56, "highest_filled_orbital": {"eV": 0.24, "percent_on_the_guest": 39}, "lowest_empty_orbital": {"eV": 0.95, "percent_on_the_guest": 18}}, "-1": {"nearest_atoms_Å": {"Zn": [1.91, 1.92], "Te": [2.06, 3.5]}, "largest_move_of_a_host_atom_Å": 1.05, "the_cell's_moment_μB": 1, "moment_on_the_guest_μB": 0.4, "highest_filled_orbital": {"eV": 0.73, "percent_on_the_guest": 36}, "lowest_empty_orbital": {"eV": 2.4, "percent_on_the_guest": 25}}, "-2": {"nearest_atoms_Å": {"Zn": [1.92, 1.94, 1.95], "Te": [2.17]}, "largest_move_of_a_host_atom_Å": 1.47, "the_cell's_moment_μB": 0, "highest_filled_orbital": {"eV": 0.93, "percent_on_the_guest": 11}, "lowest_empty_orbital": {"eV": 2.62, "percent_on_the_guest": 0}}}}, "HSE06": {"moments_and_shares": "Hirshfeld's and Voronoi's, in our DFT code", "by_charge": {"+1": {"nearest_atoms_Å": {"Zn": [1.91], "Te": [2.09, 2.09, 3.65]}, "largest_move_of_a_host_atom_Å": 0.96, "the_cell's_moment_μB": 1, "moment_on_the_guest_μB": 0.63, "highest_filled_orbital": {"eV": -0.12, "percent_on_the_guest": 32}, "lowest_empty_orbital": {"eV": 2.1, "percent_on_the_guest": 43}}, "0": {"nearest_atoms_Å": {"Zn": [1.96, 2.01], "Te": [2.02, 3.56]}, "largest_move_of_a_host_atom_Å": 0.91, "the_cell's_moment_μB": 2, "moment_on_the_guest_μB": 0.85, "highest_filled_orbital": {"eV": 0.17, "percent_on_the_guest": 39}, "lowest_empty_orbital": {"eV": 1.43, "percent_on_the_guest": 19}}, "-1": {"nearest_atoms_Å": {"Zn": [1.91, 1.92], "Te": [2.06, 3.51]}, "largest_move_of_a_host_atom_Å": 1.04, "the_cell's_moment_μB": 1, "moment_on_the_guest_μB": 0.63, "highest_filled_orbital": {"eV": 0.7, "percent_on_the_guest": 38}, "lowest_empty_orbital": {"eV": 2.92, "percent_on_the_guest": 35}}, "-2": {"nearest_atoms_Å": {"Zn": [1.94, 1.97, 1.97], "Te": [2.15]}, "largest_move_of_a_host_atom_Å": 1.63, "the_cell's_moment_μB": 0, "highest_filled_orbital": {"eV": 0.95, "percent_on_the_guest": 12}, "lowest_empty_orbital": {"eV": 3.13, "percent_on_the_guest": 0}}}}, "DD-RSH-CAM": {"moments_and_shares": "Hirshfeld's and Voronoi's, in our DFT code", "by_charge": {"+2": {"nearest_atoms_Å": {"Zn": [1.94], "Te": [2.05, 2.05, 3.64]}, "largest_move_of_a_host_atom_Å": 1.03, "the_cell's_moment_μB": 0, "highest_filled_orbital": {"eV": -0.25, "percent_on_the_guest": 1}, "lowest_empty_orbital": {"eV": 1.18, "percent_on_the_guest": 42}}, "+1": {"nearest_atoms_Å": {"Zn": [1.92], "Te": [2.09, 2.09, 3.64]}, "largest_move_of_a_host_atom_Å": 0.99, "the_cell's_moment_μB": 1, "moment_on_the_guest_μB": 0.65, "highest_filled_orbital": {"eV": -0.13}, "lowest_empty_orbital": {"eV": 2.44, "percent_on_the_guest": 12}}, "0": {"nearest_atoms_Å": {"Zn": [1.96, 2.02], "Te": [2.02, 3.55]}, "largest_move_of_a_host_atom_Å": 0.91, "the_cell's_moment_μB": 2, "moment_on_the_guest_μB": 0.9, "highest_filled_orbital": {"eV": 0.15}, "lowest_empty_orbital": {"eV": 1.8, "percent_on_the_guest": 20}}, "-1": {"nearest_atoms_Å": {"Zn": [1.92, 1.93], "Te": [2.05, 3.5]}, "largest_move_of_a_host_atom_Å": 1.06, "the_cell's_moment_μB": 1, "moment_on_the_guest_μB": 0.65, "highest_filled_orbital": {"eV": 0.76, "percent_on_the_guest": 32}, "lowest_empty_orbital": {"eV": 3.34, "percent_on_the_guest": 34}}, "-2": {"nearest_atoms_Å": {"Zn": [1.95, 1.98, 1.98], "Te": [2.15]}, "largest_move_of_a_host_atom_Å": 1.65, "the_cell's_moment_μB": 0, "highest_filled_orbital": {"eV": 1.04, "percent_on_the_guest": 12}, "lowest_empty_orbital": {"eV": 3.5, "percent_on_the_guest": 0}}}}}, "structure": {"host": {"relaxed_in": "r²SCAN+rVV10", "relaxed_by": "our DFT code", "cell": {"a": 6.081}, "sites": [["Zn", "4a", 0, 0, 0], ["Te", "4c", 0.25, 0.25, 0.25]], "starting_structure": "a measured one from the Crystallography Open Database"}, "defect_in_r²SCAN+rVV10": {"supercell_vectors_Å": [[9.122, 0.0, -9.122], [0.0, 9.122, -9.122], [9.122, 9.122, 0.0]], "the_16_nearest_atoms_from_the_guest_by_charge_Å": {"+1": [["Zn", 0.04, 1.91, 0.03], ["Te", -1.26, -0.89, 1.42], ["Te", 1.43, -0.88, -1.26], ["Te", -1.62, 2.83, -1.64], ["Te", 1.73, 2.77, 1.71], ["Zn", -2.98, -2.22, -0.07], ["Zn", -0.04, -2.23, -2.99], ["Zn", 0.24, -2.22, 3.14], ["Zn", 3.16, -2.22, 0.24], ["Zn", -2.81, 0.9, 2.98], ["Zn", 2.99, 0.91, -2.83], ["Zn", -2.94, 0.98, -2.97], ["Te", -1.47, -3.81, -1.49], ["Te", 1.67, -3.82, 1.66], ["Zn", 3.11, 0.98, 3.09], ["Te", -4.44, -0.57, -1.47]], "0, not settled": [["Zn", -0.55, 1.38, 1.26], ["Zn", -0.61, -1.29, -1.41], ["Te", 1.99, -0.17, -0.4], ["Te", -1.96, -0.02, 2.94], ["Te", -1.9, 3.07, -0.18], ["Te", -1.97, -3.05, -0.06], ["Zn", 2.96, -1.67, 1.53], ["Te", -1.92, 0.09, -3.2], ["Zn", 2.96, 1.77, -1.88], ["Zn", -3.5, -1.52, 1.44], ["Zn", -3.46, 1.61, -1.69], ["Te", 1.05, 2.95, 2.8], ["Te", 1.15, -2.97, 2.88], ["Te", 1.05, -2.92, -3.06], ["Te", 1.16, 3.09, -3.19], ["Zn", -0.37, -1.46, 4.43]], "-1": [["Zn", -1.29, 0.44, 1.34], ["Zn", 1.13, 1.04, -1.14], ["Te", 0.62, -1.9, -0.53], ["Te", -2.89, 1.97, -0.11], ["Te", 0.16, 1.97, 2.94], ["Zn", -1.45, -2.86, -1.67], ["Zn", 1.74, -2.88, 1.54], ["Te", 3.23, 2.06, -0.04], ["Te", 0.05, 2.08, -3.22], ["Te", -2.84, -1.05, 2.89], ["Zn", -1.46, 3.57, -1.64], ["Zn", 1.69, 3.55, 1.5], ["Te", -2.86, -1.13, -3.07], ["Te", 3.06, -0.91, -3.04], ["Te", 3.14, -1.14, 2.92], ["Zn", -4.39, 0.44, -1.59]], "-2": [["Zn", -0.77, 1.6, 0.74], ["Zn", -1.32, -0.9, -1.1], ["Zn", 1.27, -0.92, 1.16], ["Te", 1.42, 0.01, -1.64], ["Te", -2.43, 0.2, 2.42], ["Te", 0.42, -2.9, 2.61], ["Zn", 2.39, 2.15, -2.32], ["Te", -2.64, -2.97, -0.38], ["Te", 0.53, 3.2, 2.42], ["Te", -2.46, 3.24, -0.52], ["Te", -2.47, 0.12, -3.39], ["Te", 3.43, 0.13, 2.46], ["Zn", -1.09, -1.32, 4.09], ["Te", 3.46, -2.77, -0.44], ["Zn", -4.11, -1.34, 1.12], ["Te", 0.39, -2.86, -3.53]]}}}, "notes": {"on all the methods": ["Charges from +4 to −2 were calculated, in a supercell of 54 atoms whose images lie 12.9 Å apart. There, at one mean-value k-point, away from Γ, VASP relaxed 126 defect structures with PBEsol, and then, with r²SCAN+rVV10, the best at each charge that the defect held. A relaxation stops, often at its first step in the second functional, once it is predicted to gain under 4 meV more in the first or 8 meV in the second (16 after its first step), and that gain is counted. One that runs out of steps may have up to 50 meV left. The size correction (after Kumagai and Oba) uses a static permittivity of 10.3. Of the structures in PBEsol, 60 began from random places, at charges of +2, +1, 0, −1 and −2. Where PBEsol left other forms near the best there, the lowest few were relaxed in r²SCAN+rVV10 too. Last, ten in PBEsol began from the best structure of a nearby charge, which led to a lower state at a charge of −2. That stage, with its finds carried to nearby charges, lowered the first supercell's own state by 0.23 eV at +1, 0.14 eV at −1 and 0.64 eV at −2. Since the first supercell's size can decide between close structures, two more of them, at a charge of −1, were relaxed in r²SCAN+rVV10 in a larger one too. So was one that came of relaxing a winner's structure at a nearby charge in the first supercell, at a charge of +1. For the charge −1 such a structure lies 0.14 eV (6% of HSE06's gap) below the earlier choice there, and 0.04 eV above it in the first supercell. It takes that one's place in both cells. A structure that was replaced didn't go on to the hybrids, in which it could be the lower.", "Only its likeliest places and some random ones were calculated, so a lower one may have been missed.", "A guest that takes a host atom's site, and leaves that atom between the others, can count as this defect too, but the search often misses such forms. The values aren't compared with those of the two as separate defects, which may cost less.", "Only the nearest neighbours are listed, so longer bonds may be left out.", "Every value leaves out spin–orbit coupling, which in r²SCAN+rVV10 narrows the host's gap by 0.27 eV (15%).", "The host was relaxed with its symmetry kept. On a coarser k-mesh that both codes took, VASP's gap with the supercell's PAW files differs from our DFT code's in HSE06 by −0.140 eV (−6.0%), and in DD-RSH-CAM by −0.109 eV (−3.9%). The conduction-band bottom is set by our DFT code's gap, so depths below it from VASP's cells would change by as much against VASP's own.", "DD-RSH-CAM's share of exact exchange comes from the electronic permittivity in r²SCAN, and wasn't made self-consistent. Fitted to the screening in the random-phase approximation on r²SCAN's bands, its inverse range is 1.19 Å⁻¹.", "The search can still miss a lower structure. In 91 settled defects of a random sample, twelve further random starting structures at each charge that they held lowered the least energy at some Fermi level by over 0.1 eV in 11, in r²SCAN's first supercell. The median of those falls was 0.4 eV (17% of the gap), and the largest 1.9 eV. Counting unstable charges too, 27 of 424 states fell by over 0.1 eV. This record's values include no such further random structures.", "At a charge of +1 and −1, the search's last stage replaced its earlier state, for a gain of under 0.5 eV. That earlier state could still be the lower in a larger supercell or a hybrid.", "To scale any error here, 0.1 eV is 4.3% of this crystal's gap in HSE06. The tests and other runs of ours that the methods' notes cite mostly used earlier builds of the programs."], "on r²SCAN+rVV10": ["Aligned by the mean electrostatic potential, HSE06's valence-band top lies 0.28 eV below r²SCAN+rVV10's, and its conduction-band bottom 0.20 eV above r²SCAN+rVV10's, whose gap is 1.84 eV with the supercell's settings. Unless it is said below, a deep level stays put while those edges move, so its depth changes by that edge's shift.", "With r²SCAN+rVV10, VASP also relaxed the states that are stable or nearly so in a larger supercell, of 128 atoms whose images lie 17.2 Å apart, and corrected them likewise. That changed their energies by −0.07 eV at +2, +0.01 eV at +1, −0.02 eV at 0, −0.04 eV at −1 and +0.08 eV at −2. The results include those changes, while the structures and the relaxation that follows a capture are the first cell's. Any other charge takes the change of the nearest one that was repeated, or of that one's earlier structure where the larger cell chose another. Counting from the valence-band top, and with the structures that the larger cell chose, the first cell alone gave (+1/0) at 0.64 eV; (0/−1) at 1.24 eV; (−1/−2) at 1.74 eV. A still larger cell might move (−1/−2) by up to as much again, either way.", "At a charge of +1, with one unpaired electron and 76% of the atoms' spin on one C, it has 1 Zn at 1.91 Å and 2 Te at 2.10 Å, and one Zn atom has moved 1.0 Å away from it. At a charge of 0, with two unpaired electrons and 68% of the atoms' spin on one C and one Te, it has 2 Zn at 1.95 to 2.01 Å and 1 Te at 2.04 Å, and one Te atom has moved 0.9 Å away from it. At a charge of −1, with one unpaired electron and 75% of the atoms' spin on one C, it has 2 Zn at 1.91 Å and 1 Te at 2.06 Å, and one Te atom has moved 1.0 Å away from it. At a charge of −2, it has 3 Zn at 1.92 to 1.95 Å and 1 Te at 2.17 Å, and one Te atom has moved 1.5 Å away from it, and two Te have formed a bond of 3.22 Å.", "The atoms then move, by 7.5 amu^½ Å in mass-weighted distance, and give 0.36 eV to phonons, so the emission peaks at 0.86 eV. Of that relaxation, 0.06 eV is the correction for the cell's size, mostly for the ions' polarisation beyond it. The motion and its forces are only those within the cell. By the forces that set off that motion, the phonons' mean energy is 30 meV. That makes the band 0.24 eV wide at half its height in the cold, and 0.34 eV at 300 K. The two states' parabolas cross 0.51 eV up, which is the classical barrier to capture without light. Any error in HSE06's gap passes into these energies. The two charges' structures weren't found in matching places and orientations, and copies that are alike in the crystal can differ in energy in this supercell at its one k-point. So the final state was relaxed again from its copy nearest the initial structure, and ended 0.06 eV higher. The forces lead towards that copy, so the relaxation and distance above are to it. Stiff modes rule the phonons' mean energy, and far softer ones the atoms' motion, so that Huang–Rhys factor can't be trusted. In our tests of an earlier version of this method in GaN, emission peaks were 0.15 to 0.9 eV too low, or 4 to 26% of its gap.", "The spin isn't settled, since in the first supercell, with no unpaired electrons the charge of 0 lies only about 0.13 eV higher than with two.", "With the Fermi level at the valence-band top, the formation energy is 6.02 eV at a charge of +4. By these runs that charge is never stable, and in a larger cell the defect may not keep it.", "The chemical potentials rest on energies at 0 K in r²SCAN+rVV10, by our DFT code, of the elements, the host and any competing phases, each relaxed within its symmetry and searched for lower magnetic states in small cells. Those phases were picked from lists of known and predicted crystals by earlier calculations and learned potentials' estimates, so one may have been missed. Unmeasured cells that seem to be only the host with a little of the guest weren't counted."], "on HSE06": ["Our DFT code then relaxed the perfect cell and nine of the defect's structures in HSE06, on the same lattice but without dispersion forces. The perfect cell's atoms hardly moved. The valence-band top is the perfect cell's highest level, moved by HSE06's step from its k-point to the true top, and the gap of 2.3 eV is HSE06's by our DFT code.", "At each structure's end our DFT code searched for a lower electronic state, with the net spin free. The atoms were held in that search, so it can miss a state that is lower only once they have moved. For the states that count it found none more than 0.03 eV lower.", "At a charge of −2 the defect was also relaxed from the structure and spin that it has in DD-RSH-CAM, which gave the state that counts, whose gain on relaxing is from there.", "With r²SCAN+rVV10, VASP also relaxed the states that are stable or nearly so in a larger supercell, of 128 atoms whose images lie 17.2 Å apart, and corrected them likewise. That changed their energies by −0.07 eV at +2, +0.01 eV at +1, −0.02 eV at 0, −0.04 eV at −1 and +0.08 eV at −2. HSE06 wasn't run in that cell, and its energies at those charges are given the same changes. A still larger cell might move a level by up to as much again, either way. Any other charge takes the change of the nearest one that was repeated, or of that one's earlier structure where the larger cell chose another.", "As the Fermi level rises through the gap, the defect's charge goes from +1 to 0, then −1, then −2. (+1/0) lies 0.76 eV above the valence-band top and 1.56 eV below the conduction-band bottom. (0/−1) lies 1.21 eV above the valence-band top and 1.12 eV below the conduction-band bottom. (−1/−2) lies 1.77 eV above the valence-band top and 0.56 eV below the conduction-band bottom.", "At a charge of +1, with one unpaired electron and 63% of the atoms' spin on one C, it has 1 Zn at 1.91 Å and 2 Te at 2.09 Å, and one Zn atom has moved 1.0 Å away from it. At a charge of 0, with two unpaired electrons and 67% of the atoms' spin on one C and one Te, it has 2 Zn at 1.96 to 2.01 Å and 1 Te at 2.02 Å, and one Te atom has moved 0.9 Å away from it. At a charge of −1, with one unpaired electron and 63% of the atoms' spin on one C, it has 2 Zn at 1.92 Å and 1 Te at 2.06 Å, and one Te atom has moved 1.0 Å away from it. At a charge of −2, it has 3 Zn at 1.94 to 1.97 Å and 1 Te at 2.15 Å, and one Te atom has moved 1.6 Å away from it, and two Te have formed a bond of 3.17 Å.", "The defect's own relaxation in HSE06 gained 0.02 eV at +4, 0.01 eV at +3, 0.02 eV at +2, 0.01 eV at +1, 0.01 eV at 0, 0.01 eV at −1 and 0.05 eV at −2.", "At a charge of −1 the defect can capture a hole from the valence-band top, which frees 1.21 eV. The atoms then move, by 7.5 amu^½ Å in mass-weighted distance, and give 0.41 eV to phonons, so the emission peaks at 0.80 eV. Of that relaxation, 0.06 eV is the correction for the cell's size, mostly for the ions' polarisation beyond it. The motion and its forces are only those within the cell. By the forces that set off that motion, the phonons' mean energy is 34 meV. That makes the band 0.28 eV wide at half its height in the cold, and 0.37 eV at 300 K. The two states' parabolas cross 0.39 eV up, which is the classical barrier to capture without light. Any error in HSE06's gap passes into these energies. The two charges' structures weren't found in matching places and orientations, and copies that are alike in the crystal can differ in energy in this supercell at its one k-point. So the final state was relaxed again from its copy nearest the initial structure, and ended 0.06 eV higher. The forces lead towards that copy, so the relaxation and distance above are to it. Stiff modes rule the phonons' mean energy, and far softer ones the atoms' motion, so that Huang–Rhys factor can't be trusted. This hybrid's light, as it's calculated here, wasn't checked against measurement.", "The search can miss holes that are trapped on separate anions, and the hybrid was given a further start for them only where its notes say so, on one choice of atoms. So a state with several holes may lie lower than any here, by some tenths of an eV or more, which would move or add levels on the valence band's side."], "on DD-RSH-CAM": ["Our DFT code then relaxed the perfect cell and nine of the defect's structures in DD-RSH-CAM, on the same lattice but without dispersion forces. The perfect cell's atoms hardly moved. The valence-band top is the perfect cell's highest level, moved by DD-RSH-CAM's step from its k-point to the true top, and the gap of 2.8 eV is DD-RSH-CAM's by our DFT code. DD-RSH-CAM's share of exact exchange falls from 100% at short range to 13% at long range, which is the inverse of the crystal's electronic permittivity, and is half way between at 0.4 Å.", "At each structure's end our DFT code searched for a lower electronic state, with the net spin free. The atoms were held in that search, so it can miss a state that is lower only once they have moved. For the states that count it found none more than 0.03 eV lower.", "At a charge of −2 the defect was also relaxed from the structure and spin that it has in HSE06, which gave no clearly lower state that it holds tightly.", "With r²SCAN+rVV10, VASP also relaxed the states that are stable or nearly so in a larger supercell, of 128 atoms whose images lie 17.2 Å apart, and corrected them likewise. That changed their energies by −0.07 eV at +2, +0.01 eV at +1, −0.02 eV at 0, −0.04 eV at −1 and +0.08 eV at −2. DD-RSH-CAM wasn't run in that cell, and its energies at those charges are given the same changes. A still larger cell might move a level by up to as much again, either way. Any other charge takes the change of the nearest one that was repeated, or of that one's earlier structure where the larger cell chose another.", "That puts (+1/0) 1.72 eV, (0/−1) 1.10 eV and (−1/−2) 0.47 eV below HSE06's conduction-band bottom.", "At a charge of +2, it has 1 Zn at 1.94 Å and 2 Te at 2.05 Å, and one Zn atom has moved 1.0 Å away from it. At a charge of +1, with one unpaired electron and 65% of the atoms' spin on one C, it has 1 Zn at 1.92 Å and 2 Te at 2.09 Å, and one Zn atom has moved 1.0 Å away from it. At a charge of 0, with two unpaired electrons and 69% of the atoms' spin on one C and one Te, it has 2 Zn at 1.96 to 2.02 Å and 1 Te at 2.02 Å, and one Te atom has moved 0.9 Å away from it. At a charge of −1, with one unpaired electron and 64% of the atoms' spin on one C, it has 2 Zn at 1.93 Å and 1 Te at 2.05 Å, and one Te atom has moved 1.1 Å away from it. At a charge of −2, it has 3 Zn at 1.95 to 1.98 Å and 1 Te at 2.15 Å, and one Te atom has moved 1.7 Å away from it, and two Te have formed a bond of 3.17 Å.", "The defect's own relaxation in DD-RSH-CAM gained 0.03 eV at +4, 0.02 eV at +3, 0.05 eV at +2, 0.03 eV at +1, 0.03 eV at 0, 0.03 eV at −1 and 0.11 eV at −2.", "Of that relaxation, 0.06 eV is the correction for the cell's size, mostly for the ions' polarisation beyond it. The motion and its forces are only those within the cell. By the forces that set off that motion, the phonons' mean energy is 35 meV. That makes the band 0.29 eV wide at half its height in the cold, and 0.38 eV at 300 K. The two states' parabolas cross 0.64 eV up, which is the classical barrier to capture without light. Any error in DD-RSH-CAM's gap passes into these energies. The two charges' structures weren't found in matching places and orientations, and copies that are alike in the crystal can differ in energy in this supercell at its one k-point. So the final state was relaxed again from its copy nearest the initial structure, and ended 0.07 eV higher. The forces lead towards that copy, so the relaxation and distance above are to it. Stiff modes rule the phonons' mean energy, and far softer ones the atoms' motion, so that Huang–Rhys factor can't be trusted. This hybrid's light, as it's calculated here, wasn't checked against measurement.", "That near the valence-band top, and at so high a charge, (+2/+1) may not lie in the gap at all, given the error of the correction for the cell's size.", "The search can miss holes that are trapped on separate anions, and the hybrid was given a further start for them only where its notes say so, on one choice of atoms. So a state with several holes may lie lower than any here, by some tenths of an eV or more, which would move or add levels on the valence band's side."]}, "run_times": ["HSE06 single point, with a search for lower states, in our DFT code, 2 runs (54 to 55 atoms): 381 to 474 s each on 8 vCPUs (AMD EPYC, Intel Xeon).", "HSE06 relaxation, with a search for lower states, in our DFT code, 11 runs (54 to 55 atoms): 173 to 2,728 s each on 8 vCPUs (AMD EPYC, Intel Xeon).", "HSE06 band edges of the host in our DFT code (2 atoms): 5 s on 16 vCPUs (AMD EPYC).", "DD-RSH-CAM single point, with a search for lower states, in our DFT code, 2 runs (54 to 55 atoms): 526 to 632 s each on 8 vCPUs (AMD EPYC, Intel Xeon).", "DD-RSH-CAM relaxation, with a search for lower states, in our DFT code, 12 runs (54 to 55 atoms): 221 to 2,340 s each on 8 vCPUs (AMD EPYC, Intel Xeon).", "DD-RSH-CAM band edges of the host in our DFT code (2 atoms): 7 s on 16 vCPUs (AMD EPYC).", "HSE06 single point of a reference in our DFT code (4 atoms): 16 s on 8 vCPUs (AMD EPYC).", "r²SCAN+rVV10 single point, with a search for lower states, in our DFT code, 5 runs (54 to 55 atoms): 65 to 188 s each on 8 vCPUs (AMD EPYC, Intel Xeon).", "r²SCAN+rVV10 single point of a reference in our DFT code (4 atoms): 4 s on 8 vCPUs (AMD EPYC).", "G₀W₀ of the host in our DFT code (2 atoms): 16 s on 16 vCPUs (Intel Xeon).", "G₀W₀ of a doped supercell in our DFT code (55 atoms): 135 s on 16 vCPUs (Intel Xeon)."]}